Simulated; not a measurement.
{"series": "Ions by the loss of OH from IrClₙ(OH), in the gas", "what_changes": "the number of Cl ligands, n", "about": "These values are gathered from the members' own records, and the series may have further members that aren't given here. A pair of members is compared in the methods that have both. The methods disagree on it if two put it in opposite orders, each by more than any stated margin, and it's otherwise too close to tell if one is within that margin. Signs are counted likewise. A percentage is null where the mean size is within the margin. Agreement between methods doesn't show that they're right.", "quantities": [{"quantity": "the threshold at 0 K of dissociative attachment, with the electron on what is lost, in eV", "methods_and_checks": ["A threshold is the least energy that an electron has to bring for the parts at rest, with no barrier or resonance calculated, and a negative one means that the step gives out energy. Single points in PySCF, in a triple-zeta basis with diffuse functions (quadruple zeta for CCSD(T)), on ωB97X-D3(BJ) structures, with a shared spin–orbit shift and, unless the value is vertical, zero-point energy. A member may never have been made. Each ion has the lowest form that any start reached. Other isomers weren't searched for, and may lie lower. Thresholds of attachment aren't checked against measurements."], "members": [{"member": "e⁻ + Ir(OH) → Ir + OH⁻", "ωB97M-V": 1.65, "PBE0-D3(BJ)": 1.64, "r²SCAN-D4": 1.88, "B2GP-PLYP-D3(BJ)": 1.57, "CCSD(T)": 1.58}, {"member": "e⁻ + IrCl(OH) → IrCl + OH⁻", "ωB97M-V": 2.07, "PBE0-D3(BJ)": 2.22, "r²SCAN-D4": 2.37, "B2GP-PLYP-D3(BJ)": 2.06, "CCSD(T)": 2.09}, {"member": "e⁻ + IrCl2(OH) → IrCl2 + OH⁻", "note": "The triplet of IrCl2(OH) lies too close to its singlet to be sure of its spin.", "ωB97M-V": 0.77, "PBE0-D3(BJ)": 1.0, "r²SCAN-D4": 1.08, "B2GP-PLYP-D3(BJ)": 0.95, "CCSD(T)": 0.83}, {"member": "e⁻ + IrCl3(OH) → IrCl3 + OH⁻", "ωB97M-V": 0.68, "PBE0-D3(BJ)": 0.95, "r²SCAN-D4": 1.21, "B2GP-PLYP-D3(BJ)": 0.79, "CCSD(T)": 0.71}], "agreement": {"margin": 0.05, "all methods": {"on_each_member's_sign": {"agree": 4, "disagree": 0}, "on_each_pair's_order": {"agree": 5, "disagree": 1}}, "PBE0-D3(BJ) against ωB97M-V": {"on_each_member's_sign": {"agree": 4, "disagree": 0}, "on_each_pair's_order": {"agree": 5, "disagree": 0, "too_close_to_tell": 1}, "mean_difference": 0.16, "mean_absolute_difference_as_percent_of_the_mean_size": 12.8, "mean_absolute_difference_in_changes_between_members_as_percent_of_their_mean_size": 18.2}, "r²SCAN-D4 against ωB97M-V": {"on_each_member's_sign": {"agree": 4, "disagree": 0}, "on_each_pair's_order": {"agree": 5, "disagree": 1}, "mean_difference": 0.343, "mean_absolute_difference_as_percent_of_the_mean_size": 26.5, "mean_absolute_difference_in_changes_between_members_as_percent_of_their_mean_size": 18.0}, "B2GP-PLYP-D3(BJ) against ωB97M-V": {"on_each_member's_sign": {"agree": 4, "disagree": 0}, "on_each_pair's_order": {"agree": 6, "disagree": 0}, "mean_difference": 0.05, "mean_absolute_difference_as_percent_of_the_mean_size": 7.4, "mean_absolute_difference_in_changes_between_members_as_percent_of_their_mean_size": 17.8}, "CCSD(T) against ωB97M-V": {"on_each_member's_sign": {"agree": 4, "disagree": 0}, "on_each_pair's_order": {"agree": 6, "disagree": 0}, "mean_difference": 0.01, "mean_absolute_difference_as_percent_of_the_mean_size": 3.5, "mean_absolute_difference_in_changes_between_members_as_percent_of_their_mean_size": 7.9}}}, {"quantity": "the threshold at 0 K of dissociative ionisation, in eV", "methods_and_checks": ["A threshold is the least energy that an electron has to bring for the parts at rest, with no barrier or resonance calculated, and a negative one means that the step gives out energy. Single points in PySCF, in a triple-zeta basis with diffuse functions (quadruple zeta for CCSD(T)), on ωB97X-D3(BJ) structures, with a shared spin–orbit shift and, unless the value is vertical, zero-point energy. A member may never have been made. Each ion has the lowest form that any start reached. Other isomers weren't searched for, and may lie lower. The check that follows covers only the members that are marked as within it. On 16 measured thresholds of dissociative ionisation (of halomethanes, three hydrides and three carbonyls), ωB97M-V is off by a mean of 0.25 eV (2.1%), which passes the limit of 3% that was set beforehand, as do its trends."], "members": [{"member": "e⁻ + Ir(OH) → Ir⁺ + OH + 2 e⁻", "note": "The methods disagree on the spin of Ir⁺: the triplet is lower in ωB97M-V, by up to 0.13 eV. The relaxed Ir⁺ is taken as the quintet in every method.", "ωB97M-V": 12.22, "PBE0-D3(BJ)": 12.08, "r²SCAN-D4": 12.34, "B2GP-PLYP-D3(BJ)": 12.12, "CCSD(T)": 12.02}, {"member": "e⁻ + IrCl(OH) → IrCl⁺ + OH + 2 e⁻", "ωB97M-V": 12.8, "PBE0-D3(BJ)": 12.77, "r²SCAN-D4": 13.03, "B2GP-PLYP-D3(BJ)": 12.89, "CCSD(T)": 12.89}, {"member": "e⁻ + IrCl2(OH) → IrCl2⁺ + OH + 2 e⁻", "note": "The triplet of IrCl2(OH) lies too close to its singlet to be sure of its spin.", "ωB97M-V": 12.55, "PBE0-D3(BJ)": 12.35, "r²SCAN-D4": 12.4, "B2GP-PLYP-D3(BJ)": 12.58, "CCSD(T)": 12.58}, {"member": "e⁻ + IrCl3(OH) → IrCl3⁺ + OH + 2 e⁻", "note": "The quartet of IrCl3⁺ lies too close to its doublet to be sure of its spin.", "ωB97M-V": 11.97, "PBE0-D3(BJ)": 11.91, "r²SCAN-D4": 12.02, "B2GP-PLYP-D3(BJ)": 11.79, "CCSD(T)": 11.92}], "agreement": {"margin": 0.05, "all methods": {"on_each_member's_sign": {"agree": 4, "disagree": 0}, "on_each_pair's_order": {"agree": 6, "disagree": 0}}, "PBE0-D3(BJ) against ωB97M-V": {"on_each_member's_sign": {"agree": 4, "disagree": 0}, "on_each_pair's_order": {"agree": 6, "disagree": 0}, "mean_difference": -0.108, "mean_absolute_difference_as_percent_of_the_mean_size": 0.9, "mean_absolute_difference_in_changes_between_members_as_percent_of_their_mean_size": 20.9}, "r²SCAN-D4 against ωB97M-V": {"on_each_member's_sign": {"agree": 4, "disagree": 0}, "on_each_pair's_order": {"agree": 6, "disagree": 0}, "mean_difference": 0.0625, "mean_absolute_difference_as_percent_of_the_mean_size": 1.1, "mean_absolute_difference_in_changes_between_members_as_percent_of_their_mean_size": 42.9}, "B2GP-PLYP-D3(BJ) against ωB97M-V": {"on_each_member's_sign": {"agree": 4, "disagree": 0}, "on_each_pair's_order": {"agree": 6, "disagree": 0}, "mean_difference": -0.04, "mean_absolute_difference_as_percent_of_the_mean_size": 0.8, "mean_absolute_difference_in_changes_between_members_as_percent_of_their_mean_size": 33.3}, "CCSD(T) against ωB97M-V": {"on_each_member's_sign": {"agree": 4, "disagree": 0}, "on_each_pair's_order": {"agree": 6, "disagree": 0}, "mean_difference": -0.0325, "mean_absolute_difference_as_percent_of_the_mean_size": 0.7, "mean_absolute_difference_in_changes_between_members_as_percent_of_their_mean_size": 33.7}}}, {"quantity": "the threshold at 0 K of dissociative attachment, with the electron on what remains, in eV", "methods_and_checks": ["A threshold is the least energy that an electron has to bring for the parts at rest, with no barrier or resonance calculated, and a negative one means that the step gives out energy. Single points in PySCF, in a triple-zeta basis with diffuse functions (quadruple zeta for CCSD(T)), on ωB97X-D3(BJ) structures, with a shared spin–orbit shift and, unless the value is vertical, zero-point energy. A member may never have been made. Each ion has the lowest form that any start reached. Other isomers weren't searched for, and may lie lower. Thresholds of attachment aren't checked against measurements."], "members": [{"member": "e⁻ + Ir(OH) → Ir⁻ + OH", "ωB97M-V": 1.96, "PBE0-D3(BJ)": 1.81, "r²SCAN-D4": 1.91, "B2GP-PLYP-D3(BJ)": 1.81, "CCSD(T)": 1.7}, {"member": "e⁻ + IrCl(OH) → IrCl⁻ + OH", "note": "The doublet of IrCl⁻ lies too close to its quartet to be sure of its spin.", "ωB97M-V": 2.02, "PBE0-D3(BJ)": 1.96, "r²SCAN-D4": 2.04, "B2GP-PLYP-D3(BJ)": 1.93, "CCSD(T)": 1.87}, {"member": "e⁻ + IrCl2(OH) → IrCl2⁻ + OH", "note": "The triplet of IrCl2(OH) lies too close to its singlet to be sure of its spin.", "ωB97M-V": -0.57, "PBE0-D3(BJ)": -0.36, "r²SCAN-D4": -0.2, "B2GP-PLYP-D3(BJ)": -0.37, "CCSD(T)": -0.46}, {"member": "e⁻ + IrCl3(OH) → IrCl3⁻ + OH", "note": "The quartet of IrCl3⁻ lies too close to its doublet to be sure of its spin.", "ωB97M-V": -1.17, "PBE0-D3(BJ)": -0.74, "r²SCAN-D4": -0.28, "B2GP-PLYP-D3(BJ)": -0.83, "CCSD(T)": -0.97}], "agreement": {"margin": 0.05, "all methods": {"on_each_member's_sign": {"agree": 4, "disagree": 0}, "on_each_pair's_order": {"agree": 6, "disagree": 0}}, "PBE0-D3(BJ) against ωB97M-V": {"on_each_member's_sign": {"agree": 4, "disagree": 0}, "on_each_pair's_order": {"agree": 6, "disagree": 0}, "mean_difference": 0.107, "mean_absolute_difference_as_percent_of_the_mean_size": 14.9, "mean_absolute_difference_in_changes_between_members_as_percent_of_their_mean_size": 16.6}, "r²SCAN-D4 against ωB97M-V": {"on_each_member's_sign": {"agree": 4, "disagree": 0}, "on_each_pair's_order": {"agree": 6, "disagree": 0}, "mean_difference": 0.307, "mean_absolute_difference_as_percent_of_the_mean_size": 23.3, "mean_absolute_difference_in_changes_between_members_as_percent_of_their_mean_size": 26.2}, "B2GP-PLYP-D3(BJ) against ωB97M-V": {"on_each_member's_sign": {"agree": 4, "disagree": 0}, "on_each_pair's_order": {"agree": 6, "disagree": 0}, "mean_difference": 0.075, "mean_absolute_difference_as_percent_of_the_mean_size": 13.6, "mean_absolute_difference_in_changes_between_members_as_percent_of_their_mean_size": 14.5}, "CCSD(T) against ωB97M-V": {"on_each_member's_sign": {"agree": 4, "disagree": 0}, "on_each_pair's_order": {"agree": 6, "disagree": 0}, "mean_difference": -0.025, "mean_absolute_difference_as_percent_of_the_mean_size": 12.6, "mean_absolute_difference_in_changes_between_members_as_percent_of_their_mean_size": 13.6}}}]}